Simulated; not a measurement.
{"material": "amorphous Si₆₉Al₃₁ oxynitride with 40% N", "family": "silicate glasses and oxynitrides", "design": {"base": "Si", "second": "Al", "second_percent": 31, "third": null, "third_percent": 0, "fourth": null, "fourth_percent": 0, "nitrogen": 40}, "nominal_atomic_percent": {"Al": 12.22, "N": 24.24, "O": 36.35, "Si": 27.19}, "method": "One cell of this glass, which learned potentials quenched from the melt and DFT then relaxed. One cell's values scatter about the glass's. Springs kept the hot anions from pairing. So fast a quench leaves more disorder than a real glass has, and the composition may really crystallise or unmix. VASP then calculated the cells in r²SCAN+rVV10 at one k-point, without spin. A learned potential proposes how the ions follow a strain or a field, and directions in which it slides are pinned. That can leave one cell's modulus a fifth too high. The moduli are Voigt's averages, an upper bound. Neighbours are counted within 1.32 times the cation's usual distance to its three nearest anions, and their means are over the cations. The mean bond length averages each kind of bond's median. The formation energy is from the elements' crystals and molecules, with no correction. The electrons' responses are plain r²SCAN's. The spectrum is of independent electrons on a finer mesh, with the empty bands raised by HSE06's shift. Tauc's line is fitted where α is 30,000 to 200,000 per cm, and no gap is given where it ends well below the cells' lowest transitions. The index is at 633 nm, from ε∞ in a finite field, with that spectrum's dispersion.", "check_against_measurements": {"summary": "Against measurements on dense films and bulk glasses of oxides and oxynitrides, this method's mean error, and its root-mean-square error in a change, were: density 1% low and 5% (45 cases); Young's modulus 18% low and 21% (29 cases); index 1% high and 3% (34 cases); dielectric constant κ 3% low and 37% (76 cases); Tauc gap 13% low and 23% (31 cases, and 1 with no value). Over amorphous materials of all sorts, they were 1% high and 2% for 50 bond lengths, and 1% high and 13% for 53 coordination numbers. No formation energy or thermal conductivity was compared.", "properties": {"density": {"bar": "met", "least_change_taken_as_resolved": "12%"}, "Young's modulus": {"bar": "missed, with an error in a change of 21% (23% among films), against a bar of 11% and 64% for predicting no change", "least_change_taken_as_resolved": "26%"}, "refractive index": {"bar": "missed, with an error in a change of 4.1% among films, against a bar of 3.5% and 19% for predicting no change", "least_change_taken_as_resolved": "7%"}, "dielectric constant κ": {"bar": "missed, with an error in a change of 37% (45% among films), against a bar of 15% and 90% for predicting no change", "least_change_taken_as_resolved": "57%"}, "Tauc gap": {"bar": "missed, with an error in a change of 23%, against a bar of 9% and 39% for predicting no change", "least_change_taken_as_resolved": "26%"}, "mean bond length": {"bar": "missed, with an error in a change of 2.7% among films, against a bar of 2% and 22% for predicting no change", "least_change_taken_as_resolved": "4%"}, "mean coordination number": {"bar": "missed, with an error in a change of 13% (15% among films), against a bar of 10% and 69% for predicting no change", "least_change_taken_as_resolved": "17%"}}}, "atoms_in_the_cell": {"Al": 12, "N": 24, "O": 36, "Si": 27}, "density_g_per_cm3": 2.98, "youngs_modulus_gpa": 150.685, "mean_coordination": 4.154, "mean_bond_length_angstrom": 1.737, "formation_energy_ev_per_atom": -2.201, "bulk_modulus_gpa": 77.277, "shear_modulus_gpa": 64.121, "failures": [], "structure_from_the_learned_potential": {"cubic_cell_side_angstrom": 10.407, "positions_angstrom": {"Al": [[7.42, 0.025, 8.941], [4.381, 5.873, 6.169], [9.196, 8.729, 2.853], [1.691, 6.319, 7.77], [7.952, 10.278, 1.326], [0.991, 9.157, 8.641], [7.495, 9.057, 5.849], [0.188, 9.896, 5.702], [7.832, 4.641, 0.776], [4.386, 6.749, 1.455], [4.699, 0.093, 4.763], [9.802, 4.272, 8.728]], "N": [[2.169, 4.12, 0.996], [4.332, 2.378, 1.489], [7.438, 8.532, 2.212], [0.659, 6.555, 1.097], [6.313, 6.621, 3.815], [8.795, 5.111, 4.911], [4.599, 5.067, 2.183], [4.566, 1.906, 4.51], [8.64, 5.36, 7.711], [0.732, 5.572, 9.21], [3.443, 9.958, 6.061], [4.577, 9.042, 8.457], [2.146, 2.483, 3.261], [0.541, 6.372, 6.358], [6.109, 9.356, 4.622], [8.314, 7.424, 5.603], [8.437, 6.444, 0.191], [4.408, 8.244, 2.498], [8.839, 10.272, 5.672], [10.345, 4.241, 2.679], [3.276, 6.48, 10.364], [5.917, 6.362, 8.696], [0.381, 1.744, 1.133], [5.682, 1.234, 9.459]], "O": [[4.996, 7.589, 6.616], [6.832, 3.718, 8.54], [2.223, 8.078, 7.903], [8.672, 2.468, 4.136], [1.436, 6.296, 3.687], [1.045, 10.28, 7.207], [2.251, 1.997, 6.16], [3.415, 5.665, 7.809], [6.107, 3.891, 4.253], [7.109, 8.934, 7.67], [2.946, 7.216, 5.688], [6.031, 5.174, 6.451], [8.606, 0.93, 10.194], [6.709, 3.298, 0.665], [7.398, 9.138, 10.215], [9.847, 9.404, 1.314], [10.305, 2.56, 8.71], [0.408, 0.959, 4.62], [7.531, 4.958, 2.454], [9.35, 6.934, 3.118], [8.799, 0.116, 3.055], [5.326, 2.578, 6.809], [3.827, 4.424, 5.387], [9.192, 3.75, 0.012], [6.523, 0.8, 1.618], [0.412, 3.477, 5.19], [0.743, 8.579, 4.725], [4.445, 4.223, 9.887], [3.938, 10.089, 0.425], [3.175, 0.885, 8.462], [7.478, 1.24, 7.677], [10.155, 8.06, 9.113], [3.853, 0.231, 3.063], [5.937, 6.933, 0.721], [1.172, 10.25, 9.908], [1.893, 9.665, 1.938]], "Si": [[6.292, 2.256, 8.057], [6.913, 5.17, 7.793], [1.401, 7.122, 5.082], [6.023, 5.033, 3.119], [9.734, 2.153, 10.179], [7.982, 6.436, 4.235], [2.567, 0.661, 6.985], [10.023, 6.785, 10.101], [0.753, 10.39, 1.024], [7.329, 7.679, 0.669], [5.993, 8.278, 3.303], [1.81, 5.615, 0.231], [9.053, 0.94, 4.418], [3.53, 9.547, 1.898], [3.597, 8.511, 6.938], [3.929, 3.981, 1.056], [9.249, 6.116, 6.29], [0.252, 5.958, 2.628], [4.337, 5.715, 9.222], [5.007, 3.305, 5.333], [4.332, 0.084, 9.316], [1.136, 3.119, 1.973], [9.561, 3.835, 4.195], [1.427, 2.298, 4.811], [5.861, 1.956, 0.748], [3.778, 1.907, 3.041], [5.819, 7.97, 8.058]]}}, "structure_relaxed_by_dft": {"cubic_cell_side_angstrom": 10.358, "positions_angstrom": {"Al": [[7.438, 10.336, 8.9], [4.373, 5.872, 6.088], [9.178, 8.677, 2.927], [1.69, 6.28, 7.686], [7.937, 10.188, 1.346], [0.985, 9.103, 8.599], [7.464, 9.02, 5.81], [0.198, 9.858, 5.674], [7.86, 4.628, 0.844], [4.342, 6.729, 1.427], [4.67, 0.118, 4.763], [9.74, 4.244, 8.642]], "N": [[2.144, 4.077, 0.949], [4.318, 2.355, 1.486], [7.401, 8.448, 2.265], [0.676, 6.533, 1.051], [6.168, 6.581, 3.875], [8.733, 5.084, 4.875], [4.542, 5.044, 2.14], [4.535, 1.918, 4.521], [8.601, 5.363, 7.643], [0.718, 5.536, 9.122], [3.414, 9.936, 6.046], [4.582, 9.014, 8.421], [2.141, 2.492, 3.247], [0.532, 6.375, 6.284], [6.065, 9.337, 4.62], [8.267, 7.405, 5.459], [8.395, 6.387, 0.201], [4.346, 8.191, 2.512], [8.802, 10.238, 5.665], [10.283, 4.221, 2.643], [3.266, 6.43, 10.276], [5.899, 6.307, 8.645], [0.372, 1.725, 1.126], [5.664, 1.244, 9.458]], "O": [[4.984, 7.554, 6.59], [6.859, 3.668, 8.512], [2.225, 8.033, 7.874], [8.622, 2.465, 4.114], [1.477, 6.266, 3.627], [1.038, 10.237, 7.186], [2.242, 2.035, 6.176], [3.405, 5.632, 7.73], [6.079, 3.85, 4.206], [7.126, 8.85, 7.648], [2.94, 7.215, 5.634], [5.973, 5.071, 6.426], [8.584, 0.896, 10.129], [6.705, 3.315, 0.755], [7.381, 9.077, 10.203], [9.779, 9.321, 1.326], [10.247, 2.532, 8.624], [0.421, 0.981, 4.619], [7.483, 5.08, 2.506], [9.34, 6.88, 3.066], [8.78, 0.12, 3.05], [5.261, 2.559, 6.823], [3.796, 4.427, 5.317], [9.167, 3.725, 0.002], [6.531, 0.792, 1.646], [0.42, 3.498, 5.171], [0.711, 8.557, 4.633], [4.424, 4.162, 9.802], [3.915, 10.038, 0.453], [3.159, 0.895, 8.459], [7.413, 1.188, 7.63], [10.072, 8.029, 9.038], [3.841, 0.24, 3.071], [5.885, 6.924, 0.704], [1.161, 10.182, 9.873], [1.858, 9.618, 1.967]], "Si": [[6.255, 2.226, 8.047], [6.892, 5.124, 7.754], [1.399, 7.105, 5.011], [5.913, 5.029, 3.124], [9.702, 2.127, 10.109], [7.905, 6.347, 4.1], [2.55, 0.686, 6.981], [9.965, 6.75, 10.026], [0.724, 10.321, 1.036], [7.298, 7.621, 0.707], [5.926, 8.234, 3.329], [1.8, 5.573, 0.182], [9.014, 0.944, 4.411], [3.491, 9.502, 1.922], [3.589, 8.484, 6.904], [3.896, 3.939, 1.023], [9.184, 6.122, 6.206], [0.281, 5.928, 2.577], [4.324, 5.662, 9.145], [4.995, 3.313, 5.34], [4.324, 0.093, 9.305], [1.124, 3.098, 1.953], [9.517, 3.824, 4.173], [1.444, 2.321, 4.804], [5.867, 1.953, 0.785], [3.768, 1.913, 3.045], [5.81, 7.919, 8.034]]}}, "run_times": ["melt and quench on the learned potential PET-MAD-S 1.6 (with VASP's single points, to correct its pressure), 6 runs (99 atoms): 6,741 to 7,685 s each on 4 vCPUs (AMD EPYC).", "r²SCAN+rVV10 relaxation in VASP, 6 runs (99 atoms): 188 to 415 s each on 16 vCPUs (AMD EPYC, Intel Xeon).", "r²SCAN response to a field in VASP, 4 runs (99 atoms): 481 to 978 s each on 16 vCPUs (AMD EPYC).", "r²SCAN+rVV10 force constants in VASP, 4 runs (99 atoms): 304 to 604 s each on 16 vCPUs (AMD EPYC, Intel Xeon).", "r²SCAN+rVV10 elastic constants in VASP, 6 runs (99 atoms): 450 to 795 s each on 16 vCPUs (AMD EPYC, Intel Xeon).", "HSE06 levels in VASP, 4 runs (99 atoms): 90 to 135 s each on 16 vCPUs (AMD EPYC).", "r²SCAN optical spectrum in VASP, 4 runs (99 atoms): 359 to 462 s each on 16 vCPUs (AMD EPYC)."]}